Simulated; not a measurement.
{"formula": "Na2MgHfO4", "space_group": "P2/m", "property": "Bader charges", "method": {"name": "r²SCAN, with Bader's analysis of the density", "program": "our DFT code", "known_error": "In our tests on over 100 crystals, our DFT code's and VASP's mean charges of an element differed by 0.01 e in the median, and by about 0.3 e at most, in perchlorates, where our DFT code's match a calculation with all the electrons."}, "notes": ["Sites are numbered by element in the order of the structure's list, and are given only where an element's atoms differ by 0.05 e or more.", "A Bader charge is not an oxidation state: in a salt it's usually smaller, and in an alloy it also counts how the atoms share the space.", "Our own script averages the atoms' charges, and gives any maximum of the density on a bond between two like atoms of a non-metal or metalloid to those atoms.", "The values leave out spin–orbit coupling.", "The remaining notes are on the crystal's structure and ground state.", "The gap in r²SCAN is typically 20 to 30% too narrow, by our tests."], "structure": {"cell": {"a": 5.396, "b": 3.154, "c": 5.695, "beta": 108.44}, "sites": [["Na", "1a", 0, 0, 0], ["Na", "1e", 0.5, 0.5, 0], ["Mg", "1f", 0, 0.5, 0.5], ["Hf", "1g", 0.5, 0, 0.5], ["O", "2m", 0.2418, 0, 0.7017], ["O", "2n", 0.2728, 0.5, 0.2922]], "relaxed_in": "r²SCAN", "starting_structure": "a calculated one, made by putting other elements into a structure from the Materials Project or the Crystallography Open Database and relaxing it with the learned potential PET-OMat"}, "values": {"mean_charges_e": {"Na": 0.86, "Mg": 1.75, "Hf": 2.62, "O": -1.52}, "charges_of_unlike_sites_e": {"O1": -1.56, "O2": -1.49}, "mean_basin_volumes_Å3": {"Na": 7.8, "Mg": 4.8, "Hf": 9.9, "O": 15.4}}, "ground_state": {"method": "r²SCAN", "program": "our DFT code", "energy_above_hull_meV_per_atom": 39, "magnetic_order": "none"}, "run_times": {"this_property": ["Our DFT code, r²SCAN single point with Bader charges (8 atoms, 384 k-points): 27 s on 4 vCPUs (Intel Xeon)."]}}